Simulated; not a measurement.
{"formula": "Zn2GeS4", "space_group": "I-42m", "property": "relaxed structure and formation energy", "method": {"name": "r²SCAN", "program": "dft", "known_error": "On compounds other than oxides and halides in our tests, it missed measured formation enthalpies by 0.06 eV per atom and volumes by 1.6% on average. Its competing phases and elements may have used any of our builds. Put on one zero, their energies agreed within 0.13 meV per atom in nine of ten, but about one magnetic run in fifty ended in another state."}, "notes": ["A learned potential took the relaxation's first steps, and DFT finished it. No distortion of lower symmetry was looked for, except any that an order of spins or orbitals brings, so the crystal may be unstable against one.", "The hull is built from a list of measured and predicted phases of these elements, in the same method. Most of those were relaxed by a learned potential and then loosely by DFT, which in a few left the potential's cell as it was.", "The formation energy is relative to hcp Zn, diamond Ge and orthorhombic S₈.", "The relaxed crystal is itself among the listed phases, one from the Materials Project.", "The gap in r²SCAN is typically 20 to 30% too narrow, by our tests."], "values": {"formation_energy_eV_per_atom": -0.726, "energy_above_hull_meV_per_atom": 7, "cohesive_energy_eV_per_atom": 3.39, "band_gap_eV": 2.95, "gap_is_direct": true, "least_direct_gap_eV": 2.95, "density_g_per_cm3": 3.7, "volume_Å3_per_atom": 21.24, "magnetic_order": "none", "dimensions_of_bonding": 3, "is_polar": false, "nearest_neighbours_Å": {"Ge–S": 2.22, "Zn–S": 2.34}, "neighbours": {"Zn": "4 S at 2.34 Å [ZnS₄ tetrahedron]", "Ge": "4 S at 2.22 Å [GeS₄ tetrahedron, angles 106 to 116°]", "S": "1 Ge at 2.22 Å and 2 Zn at 2.34 Å"}, "shortest_distances_of_other_pairs_Å": {"Zn–Ge": 3.7, "Zn–Zn": 3.86}, "lowest_mixture_of_other_formulas": [{"formula": "ZnS", "space_group": "F-43m", "share_of_atoms": 0.571, "formation_energy_eV_per_atom": -0.982, "structure_is_from": "the Materials Project"}, {"formula": "GeS2", "space_group": "P2_1/c", "share_of_atoms": 0.429, "formation_energy_eV_per_atom": -0.402, "structure_is_from": "the Materials Project"}], "energy_above_that_mixture_meV_per_atom": 7}, "structure": {"cell": {"a": 5.456, "c": 9.988}, "sites": [["Zn", "4d", 0, 0.5, 0.25], ["Ge", "2a", 0, 0, 0], ["S", "8i", 0.2445, 0.2445, 0.1179]], "relaxed_in": "r²SCAN", "before_relaxation": {"source": "a calculated one from the Materials Project", "space_group": "I-42m", "cell": {"a": 5.478, "c": 10.181}, "sites": [["Zn", "4d", 0, 0.5, 0.25], ["Ge", "2a", 0, 0, 0], ["S", "8i", 0.2467, 0.2467, 0.1165]]}}, "notes_on_the_results": {"notes": ["Through its 4 S, Zn shares corners with 4 Zn (Zn–S–Zn 111°) and 4 Ge. Through its 4 S, Ge shares corners with 8 Zn.", "Learned potentials relaxed some other structures of this formula and put them higher, and DFT didn't calculate them. The nearest is in space group Pnma, and is estimated to lie about 130 meV per atom higher.", "No moments survive from a start with parallel spins.", "The band gap is direct, at Γ."]}, "run_times": {"relaxation_and_ground_state": ["r²SCAN single point, 2 runs (7 atoms): 7 s (245 k-points) and 10 s (75 k-points, spin-polarised) on 4 vCPUs (AMD EPYC).", "r²SCAN relaxation (7 atoms, 75 k-points, 5 steps): 10 s on 4 vCPUs (AMD EPYC).", "r²SCAN single point with band energies, 2 runs (7 atoms, 75 k-points): 7 s (bands at 13 k-points) and 10 s (bands at 61 k-points) on 4 vCPUs (AMD EPYC).", "Together these used 2.9 vCPU-minutes."]}}